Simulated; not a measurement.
{"formula": "BaZnF4", "space_group": "Cmc2_1", "property": "the elastic constants, and the bulk, shear and Young's moduli", "method": {"name": "small strains, starting from the crystal as relaxed in optB86b-vdW", "program": "VASP 6.6.1", "run_in": "optB86b-vdW", "as_run": ["VASP strained the relaxed crystal, in optB86b-vdW."], "by_quantity": ["bulk modulus: optB86b-vdW, Hill's mean"], "in_general": "The cell is strained slightly along each independent direction, its atoms are relaxed, and the elastic constants are read from the stresses, in the ground state's own method and magnetic order. The moduli are Hill's means for a dense polycrystal at 0 K. They say how a perfect crystal gives at first, and nothing of when it yields or breaks. Our DFT code, VASP or ABINIT gives the forces and stresses, and our own scripts fit the constants to them. Outside our DFT code they also relax the atoms, and they correct VASP's stress for its cutoff."}, "notes": ["VASP strained the relaxed crystal, in optB86b-vdW."], "values": {"bulk_modulus_in_GPa": 59, "shear_modulus_in_GPa": 25, "Young's_modulus_in_GPa": 66}, "structure": {"cell": {"a": 4.239, "b": 14.503, "c": 5.817}, "sites": [["Ba", "4a", 0, 0.1461, 0], ["Zn", "4a", 0, 0.4114, 0.0374], ["F", "4a", 0, 0.0777, 0.5484], ["F", "4a", 0, 0.2999, 0.2417], ["F", "4a", 0, 0.3303, 0.7644], ["F", "4a", 0, 0.4702, 0.3668]], "relaxed_in": "optB86b-vdW", "starting_structure": "a measured one from the Crystallography Open Database"}, "notes_on_the_results": {"notes": ["Elastic constants in GPa (atoms relaxed under strains of about 1%, x along a and y in the plane of a and b): C₁₁ = 132, C₁₂ = 44.7, C₁₃ = 63.5, C₂₂ = 72.7, C₂₃ = 34.2, C₃₃ = 78.0, C₄₄ = 17.4, C₅₅ = 40.8, C₆₆ = 28.4.", "A polycrystal, by Hill's mean: bulk modulus 58.9 GPa, shear modulus 25.1 GPa, Young's modulus 65.9 GPa, Poisson's ratio 0.31."]}, "run_times": {"this_calculation": ["The learned potential PET-OMat, finite-difference Hessian to precondition DFT's relaxation, 7 runs (12 atoms): 9 to 11 s each on 4 vCPUs (Intel Xeon), summing to 70 s.", "VASP, optB86b-vdW relaxation in a fixed cell for the elastic constants, 7 runs (12 atoms, 135 k-points): from 2.8 min (2 steps) to 7.0 min (3 steps) on 16 vCPUs, summing to 35 min.", "Together these used 9.5 vCPU-hours."]}}